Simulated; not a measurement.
{"formula": "Cu2GeS3", "space_group": "Cmc2_1", "property": "spin–orbit splittings at the band edges", "method": {"name": "r²SCAN with spin–orbit coupling", "program": "dft", "known_error": "In our tests on 11 semiconductors with no atom heavier than tellurium, r²SCAN's split-off energies were typically 5% under the measured ones (in Carrier and Wei, arXiv:cond-mat/0403409), while its gaps are usually too narrow, and its spin splittings have had only one test against measurement (Sakano et al., arXiv:1205.3005)."}, "notes": ["The bands, and so the gap, were made self-consistent with spin–orbit coupling, with no atom moved.", "Coordinates of k are in the reciprocal axes of the conventional cell.", "The remaining notes are on the crystal's structure and ground state.", "r²SCAN puts Cu's and Ag's filled d levels too high, so such a compound's gap is typically 0.6 to 1.1 eV too narrow, and can close."], "caution": "Some of these results are doubtful; see the notes after them.", "values": {"r²SCAN_gap_without_the_coupling_eV": 0.7, "r²SCAN_gap_with_the_coupling_eV": 0.67, "valence_top_at": "near k = (0, 0.03, 0)", "conduction_bottom_at": "Γ", "valence_split_off_energy_eV": 0.051, "valence_spin_splitting_meV": 18, "valence_spin_splitting_coefficient_α_eV_Å": 0.38, "conduction_spin_splitting_meV": 0, "conduction_spin_splitting_coefficient_α_eV_Å": 0.07}, "measured": ["Measured on Cu2GeS3 (Cc): band gap 1.59 eV (exciton photoluminescence)."], "structure": {"cell": {"a": 11.091, "b": 6.436, "c": 6.15}, "sites": [["Cu", "8b", 0.1643, 0.1651, 0], ["Ge", "4a", 0, 0.3259, 0.476], ["S", "4a", 0, 0.333, 0.8579], ["S", "8b", 0.1668, 0.1692, 0.3702]], "relaxed_in": "r²SCAN", "starting_structure": "a calculated one from the Open Quantum Materials Database"}, "ground_state": {"method": "r²SCAN", "program": "dft", "energy_above_hull_meV_per_atom": 16, "magnetic_order": "none"}, "notes_on_the_results": {"notes": ["r²SCAN's gap with the coupling, 0.67 eV, is well under HSE06's with spin–orbit coupling, 1.47, which can make the spin splittings many times too large.", "Without the coupling, the valence edge at Γ has three levels within 32 meV. With it, the second pair of levels there lies 45 meV lower than the first, and the third 67 meV lower. That fits one threefold level which the crystal field has split, with a split-off energy of 51 meV, though the levels' orbitals weren't examined. The coupling has the reverse of its sign in p orbitals, so papers often give this energy a minus sign.", "Without the coupling, the conduction edge isn't a threefold level that lies clear of the other bands, so it gets no split-off energy.", "Spins at the valence edge: the band's two branches lie 18 meV apart. The edge lies 0.027 Å⁻¹ from Γ, where time reversal makes them meet, and 3.2 meV higher than the band there. Near Γ they part by 2αk, with a linear coefficient α of 0.38 eV Å along [0 1 0], 0.14 along [1 0 0], and next to nothing at right angles to both. The spins keep mostly to one axis, along [1 0 0]. Their component along it makes up 100% of their squared length, with each direction of k weighted by its splitting squared. But the spin–orbit field that splits the branches keeps less to one axis than the spins do, since they follow it more fully along some axes than along others. The field's share, which is the largest α² over the sum of α² along α's three principal axes, is 88%, and counts as the overall share. Rashba's pattern makes up 56% of the spins' squared length, with the same weights.", "Spins at the conduction edge: the band's two branches lie within 1 meV of each other. Near Γ they part by 2αk, with a linear coefficient α of 0.07 eV Å along [0 1 0], under 0.05 along [1 0 0], and next to nothing at right angles to both. The spins turn the opposite way to k as k goes round the point, in Dresselhaus's pattern. Their component along any one axis makes up at most 76% of their squared length, with each direction of k weighted by its splitting squared. Rashba's pattern makes up 7% of the spins' squared length, with the same weights.", "The remaining notes are on the crystal's structure and ground state.", "Another structure of this formula, one from the Materials Project in space group Cc, lies 7 meV per atom below the crystal."]}, "run_times": {"this_property": ["r²SCAN+SOC single point with band energies (12 atoms, 72 k-points, with a search for the band edges over many further k-points): 45 s on 16 vCPUs (AMD EPYC)."]}}